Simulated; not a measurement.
{"formula": "La6Co2Ni", "space_group": "P-31m", "property": "relaxed structure and formation energy", "method": {"name": "r²SCAN+rVV10", "program": "dft", "known_error": "On layered crystals in our tests, it missed measured formation enthalpies by 0.08 eV per atom and volumes by 1.9% on average. Its competing phases and elements may have used any of our builds. Put on one zero, their energies agreed within 0.13 meV per atom in nine of ten, but about one magnetic run in fifty ended in another state."}, "notes": ["A learned potential took the relaxation's first steps, and DFT finished it. No distortion of lower symmetry was looked for, except any that an order of spins or orbitals brings, so the crystal may be unstable against one.", "The hull is built from a list of measured and predicted phases of these elements, in the same method. Most of those were relaxed by a learned potential and then loosely by DFT, which in a few left the potential's cell as it was.", "In our tests the cohesive energies of 22 transition metals missed by 0.4 eV per atom on average, and a compound carries its elements' errors in proportion.", "The states at the Fermi level are averaged over about 0.1 eV.", "Our list of phases has no other structure of this formula, so none was compared.", "r²SCAN puts the magnetic metals Cr, Fe and Co too low in energy beside many of their compounds, so one that has been made can seem unstable, most of all where that element is among its competing phases. In our tests, the formation energies of CoSb, Co₂P, Zr₂Co, HfCo₂, FeGe, FeSi and Cr₃Si lay about 0.1 to 0.2 eV per atom above measured ones, but those of Pt's alloys with Cr or Fe (CrPt₃, FePt, FePt₃ and Fe₃Pt) lay about as far below."], "values": {"formation_energy_eV_per_atom": 0.024, "energy_above_hull_meV_per_atom": 123, "cohesive_energy_eV_per_atom": 4.45, "band_gap_eV": 0.0, "states_at_fermi_level_per_eV_per_atom": 0.9, "unenhanced_sommerfeld_coefficient_mJ_per_K2_per_mol_of_atoms": 2.12, "density_g_per_cm3": 6.07, "volume_Å3_per_atom": 30.68, "magnetic_order": "none", "dimensions_of_bonding": 2, "is_polar": false, "nearest_neighbours_Å": {"La–Co": 2.74, "La–Ni": 2.81}, "neighbours": {"La": "2 Co at 2.74 Å, 1 Ni at 2.81 Å and 7 La (1 at 3.74, 2 at 3.84 and 4 at 3.97 Å)", "Co": "6 La at 2.74 Å [octahedron, angles 86 to 93°]", "Ni": "6 La at 2.81 Å [octahedron, angles 86 to 94°]"}, "lowest_mixture_of_other_formulas": [{"formula": "La7Ni3", "space_group": "P6_3mc", "share_of_atoms": 0.37, "formation_energy_eV_per_atom": -0.19, "structure_is_from": "the Materials Project"}, {"formula": "LaCo", "space_group": "P6_3/mmc", "share_of_atoms": 0.321, "formation_energy_eV_per_atom": -0.054, "structure_is_from": "our own calculations"}, {"formula": "La4Co", "space_group": "I4_1/amd", "share_of_atoms": 0.309, "formation_energy_eV_per_atom": -0.035, "structure_is_from": "Alexandria"}], "energy_above_that_mixture_meV_per_atom": 123}, "structure": {"cell": {"a": 6.945, "c": 6.611}, "sites": [["La", "6k", 0.3409, 0, 0.2287], ["Co", "2c", "1/3", "2/3", 0], ["Ni", "1a", 0, 0, 0]], "relaxed_in": "r²SCAN+rVV10", "before_relaxation": {"source": "a calculated one from the Alexandria database", "space_group": "P-31m", "cell": {"a": 7.053, "c": 6.608}, "sites": [["La", "6k", 0.3406, 0, 0.2274], ["Co", "2c", "1/3", "2/3", 0], ["Ni", "1a", 0, 0, 0]]}}, "notes_on_the_results": {"notes": ["The strongest bonds, judged by their lengths, form layers, and the shortest contact between those is La–La at 4.21 Å.", "The formation energy is relative to double hcp La, ferromagnetic fcc Co (lower in r²SCAN+rVV10 than its usual form) and ferromagnetic fcc Ni.", "The relaxed crystal is itself among the listed phases, one from Alexandria.", "No lower state came from starting with parallel or opposed spins."]}, "run_times": {"relaxation_and_ground_state": ["The learned potential PET-OMat, first guess at the structure, which DFT may not use (9 atoms): 11 s on 4 vCPUs (AMD EPYC).", "r²SCAN+rVV10 single point, 7 runs (9 atoms): from 9 s (150 k-points, light settings) to 43 s (150 k-points, spin-polarised, light settings) on 4 vCPUs (AMD EPYC), summing to 3.1 min.", "r²SCAN+rVV10 single point, 3 runs: from 10 s (9 atoms, 392 k-points) to 31 s (18 atoms, 75 k-points, spin-polarised, light settings) on 16 vCPUs (AMD EPYC), summing to 67 s.", "r²SCAN+rVV10 relaxation (9 atoms, 150 k-points, 5 steps): 13 s on 16 vCPUs (AMD EPYC).", "r²SCAN+rVV10 single point with band energies (9 atoms, 192 k-points, bands at 116 k-points): 18 s on 16 vCPUs (AMD EPYC).", "Together these used 39 vCPU-minutes."]}}